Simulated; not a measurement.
{"formula": "Zn4Se3S", "space_group": "R3m", "property": "core-level binding energy in X-ray photoemission", "of": {"line": "Se 3d5/2"}, "method": {"name": "HSE06 without the valence electrons' spin–orbit coupling, with a core electron taken out of one atom in a supercell of 72 atoms, and the valence electrons relaxed (ΔSCF)", "program": "dft", "known_error": "In our tests without moments, this calculation in HSE06 put 15 measured lines of elements past Ti too low by 0.4 to 2.8 eV, so only differences between one element's crystals should be set against measurements."}, "notes": ["The hole leaves the supercell charged. The DFT code adds 0.28 eV for its periodic images, with the electrons' permittivity of 6.1 to 6.2 that it gives in r²SCAN.", "Counted from the valence band's top, an energy tells as much of that top as of the atom's charge, and a spectrum that is counted from the Fermi level would lie higher.", "The sites of Se are numbered as the structure lists them, and a value without a site is the mean over its atoms.", "The energies are the calculation's own, with no measured line to set their scale. In the supercell, the DFT code's search for a lower state of the electrons was off. Satellites, vibrations and surfaces are left out.", "The remaining notes are on the crystal's structure and ground state.", "The gap in r²SCAN is typically 20 to 30% too narrow, by our tests."], "structure": {"cell": {"a": 3.957, "c": 38.791}, "sites": [["Zn", "3a", 0, 0, 0], ["Zn", "3a", 0, 0, 0.2482], ["Zn", "3a", 0, 0, 0.4966], ["Zn", "3a", 0, 0, 0.7448], ["Se", "3a", 0, 0, 0.3114], ["Se", "3a", 0, 0, 0.5598], ["Se", "3a", 0, 0, 0.8081], ["S", "3a", 0, 0, 0.0602]], "relaxed_in": "r²SCAN", "starting_structure": "a calculated one from the Alexandria database"}, "values": {"binding_energy_from_the_valence_band_top_eV": 52.6, "binding_energy_from_the_valence_band_top_by_site_eV": {"Se1": 52.61, "Se2": 52.6, "Se3": 52.6}, "counted_from": "the valence band's top"}, "ground_state": {"method": "r²SCAN", "program": "dft", "energy_above_hull_meV_per_atom": 9, "magnetic_order": "none"}, "notes_on_the_results": {"notes": ["The same calculation in plain r²SCAN gives a mean of 53.96 eV. Part of that difference is the core's own, and alike in all of the element's crystals."]}, "run_times": {"this_property": ["HSE06 single point (8 atoms, 54 k-points): 28 s on 16 vCPUs (AMD EPYC).", "r²SCAN DFPT permittivity and Born charges with their ground state (8 atoms, 121 k-points, further k-points of its own for the field's response): 27 s on 16 vCPUs (AMD EPYC).", "pydefect, image-charge correction: 2 s on 4 vCPUs (AMD EPYC).", "HSE06 ΔSCF core-level binding energy from a ground state and a spin-polarised core-hole run, 3 runs (72 atoms, 6 k-points): 50 to 79 min each on 32 vCPUs (Intel Xeon), summing to 3.2 h.", "r²SCAN single point (8 atoms, 54 k-points): 10 s on 4 vCPUs (AMD EPYC).", "r²SCAN ΔSCF core-level binding energy from a ground state and a spin-polarised core-hole run, 3 runs (72 atoms, 6 k-points): 3.5 to 4.0 min each on 16 vCPUs (AMD EPYC), summing to 12 min.", "Together these used 107 vCPU-hours."]}}